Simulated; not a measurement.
{"formula": "Ho4O4(BO3)Cl", "space_group": "P2_1/c", "property": "elastic stiffness", "method": {"name": "r²SCAN, from the stresses under strains of about 1% with the atoms relaxed, at 0 K", "program": "our DFT code", "known_error": "In our tests of r²SCAN on semiconductors and insulators without moments, the bulk modulus was typically 6% from the measured one (167 crystals), and the shear modulus 4%, mostly too high (57)."}, "notes": ["The constants are the independent ones, in Voigt's notation, with x along a and y in the plane of a and b.", "The first three moduli are a polycrystal's, as Hill's means of Reuss's and Voigt's bounds, and they give the sound speeds and the Debye temperature. The hydrostatic bulk modulus is a single crystal's, in the limit of zero pressure. The minimum conductivity is Cahill's estimate of what vibrations alone would carry in the same solid fully disordered, at high temperature, and isn't the crystal's.", "An elastically stable crystal can still have unstable vibrations.", "With 4f held in the core, any softening from those electrons' order or their response to a strain is left out. In our tests on 19 such crystals of trivalent lanthanides, eight of them elements, the bulk modulus was typically 4% from the measured one.", "The remaining notes are on the crystal's structure and ground state.", "Ho is calculated as trivalent, with its 4f electrons held in the core, so their moment and levels are left out. Its PAW file is pslibrary's, regenerated with an added f projector that was set by agreement with VASP.", "The gap in r²SCAN is usually too narrow, but the 4f levels that are left out, above all Pr's and Tb's, can really lie inside a wide gap, and make the real one narrower still."], "values": {"bulk_modulus_GPa": 125, "shear_modulus_GPa": 52.9, "young_modulus_GPa": 139, "poisson_ratio": 0.31, "elastically_stable": true, "elastic_constants_GPa": {"C11": 207, "C12": 91.4, "C13": 72.3, "C22": 222, "C23": 106, "C33": 208, "C44": 99.0, "C55": 36.2, "C66": 35.7, "C15": -8.5, "C25": -11.6, "C35": -32.9, "C46": -7.3}, "density_g_per_cm3": 7.61, "hydrostatic_bulk_modulus_GPa": 120, "bulk_modulus_bounds_GPa": [120, 131], "shear_modulus_bounds_GPa": [47.2, 58.7], "universal_anisotropy_index": 1.3, "bulk_over_shear_modulus": 2.37, "young_moduli_along_x_y_z_GPa": [164, 151, 132], "linear_compressibilities_along_x_y_z_per_TPa": [2.97, 1.81, 3.58], "longitudinal_sound_speed_km_per_s": 5.07, "transverse_sound_speed_km_per_s": 2.64, "mean_sound_speed_km_per_s": 2.95, "debye_temperature_K": 367, "minimum_lattice_thermal_conductivity_W_per_m_K": 1.0}, "structure": {"cell": {"a": 8.517, "b": 7.958, "c": 12.129, "beta": 119.74}, "sites": [["Ho", "4e", 0.0701, 0.14, 0.4197], ["Ho", "4e", 0.0742, 0.6172, 0.4079], ["Ho", "4e", 0.2967, 0.124, 0.7785], ["Ho", "4e", 0.319, 0.6141, 0.7795], ["B", "4e", 0.369, 0.1317, 0.0864], ["O", "4e", 0.0395, 0.1222, 0.5971], ["O", "4e", 0.075, 0.6209, 0.5928], ["O", "4e", 0.1802, 0.1176, 0.2827], ["O", "4e", 0.1891, 0.6377, 0.2731], ["O", "4e", 0.273, 0.1096, 0.957], ["O", "4e", 0.384, 0.2086, 0.6329], ["O", "4e", 0.4385, 0.5015, 0.6671], ["Cl", "4e", 0.383, 0.6534, 0.0318]], "relaxed_in": "r²SCAN", "starting_structure": "a calculated one from the Materials Project"}, "ground_state": {"method": "r²SCAN", "program": "our DFT code", "energy_above_hull_meV_per_atom": 0, "magnetic_order_without_4f_moments": "none"}, "run_times": {"this_property": ["Our DFT code, r²SCAN relaxation in a fixed cell for the elastic constants, 9 runs (52 atoms, 30 k-points): from 46 s to 2.8 min (both of those: 5 steps) on 16 vCPUs (Intel Xeon), summing to 13 min."]}}